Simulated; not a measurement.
{"formula": "C9H11N3O4", "space_group": "P2_1", "property": "refractive index and optical absorption", "method": {"name": "r²SCAN+rVV10 by independent particles, moved to HSE06's gap, without excitons, local fields, phonons or spin–orbit coupling", "program": "dft", "known_error": "In our tests on three crystals of molecules or rare-gas atoms the refractive index was 6 to 9% too high, partly because their relaxed cells are denser than the measured ones."}, "notes": ["Local fields, which are strong in a molecule or a molecular ion, would lower the index most along its bonds, and can halve the birefringence, though they hardly changed a carbonate's.", "The onsets rest on HSE06's gap, which is too narrow in such crystals, and leave out excitons, which lower a real edge and so take back much of that error, or reverse it. In our two tests, that gap lay 0.3 and 0.4 eV above the measured edge of absorption.", "The remaining notes are on the crystal's structure and ground state.", "In a crystal of molecules, the gap in r²SCAN+rVV10 was typically 35 to 45% narrower than by G₀W₀ in our tests."], "caution": "Some of these results are doubtful; see the notes after them.", "structure": {"cell": {"a": 3.611, "b": 13.386, "c": 9.903, "beta": 101.5}, "sites": [["C", "2a", 0.0019, -0.0033, 0.268], ["C", "2a", -0.0213, 0.3465, 0.5886], ["C", "2a", 0.0208, 0.2885, 0.4656], ["C", "2a", 0.0682, 0.4427, 0.6074], ["C", "2a", 0.2869, 0, 0.8686], ["C", "2a", 0.3673, 0.1619, 0.9726], ["C", "2a", 0.3958, 0.0352, 0.751], ["C", "2a", 0.5073, 0.6356, 0.253], ["C", "2a", 0.5218, 0.7, 0.1449], ["H", "2a", 0.0589, 0.6539, 0.6132], ["H", "2a", 0.1335, 0.8073, 0.3327], ["H", "2a", 0.0682, 0.8908, 0.9693], ["H", "2a", 0.066, 0.8675, 0.7988], ["H", "2a", 0.1788, 0.4851, 0.5306], ["H", "2a", 0.2013, 0.031, 0.0617], ["H", "2a", 0.2576, 0.1823, 0.1649], ["H", "2a", 0.4178, 0.6632, 0.3443], ["H", "2a", 0.41, 0.9842, 0.6675], ["H", "2a", 0.4533, 0.7786, 0.149], ["H", "2a", 0.4538, 0.2847, 0.0936], ["O", "2a", 0.0983, 0.6961, 0.5291], ["O", "2a", 0.0707, 0.947, 0.1685], ["O", "2a", -0.0022, 0.0916, 0.2703], ["O", "2a", 0.1558, 0.3228, 0.3709], ["N", "2a", 0.1911, 0.9032, 0.8873], ["N", "2a", 0.2831, 0.0632, 0.9754], ["N", "2a", 0.3271, 0.2168, 0.0818]], "relaxed_in": "r²SCAN+rVV10", "starting_structure": "a measured one from the Crystallography Open Database"}, "values": {"refractive_index_at_long_wavelengths": 1.77, "electronic_permittivity": 3.12, "refractive_index_at_589_nm": 1.82, "refractive_index_at_589_nm_by_polarisation": {"at 23° from a": 1.52, "at 12° from c": 1.88, "along b": 2.02}, "birefringence_at_long_wavelengths": 0.438, "birefringence_at_589_nm": 0.506, "abbe_number": 18, "onset_of_direct_absorption_at_1_per_μm_eV": 3.25, "onset_above_band_gap_eV": 0.38, "onset_of_direct_absorption_at_10_per_μm_eV": 4.08, "direct_absorption_at_589_nm_per_μm": 0, "efficiency_of_an_ideal_solar_cell_0.5_μm_thick_by_direct_absorption_percent": 1.0}, "ground_state": {"method": "r²SCAN+rVV10", "program": "dft", "energy_above_hull_meV_per_atom": 163, "magnetic_order": "none"}, "notes_on_the_results": {"notes": ["Every transition is moved up by 0.84 eV, which makes the least direct gap 3.23 eV, as in HSE06. The band gap in HSE06 is 2.87 eV, and without phonons nothing is absorbed between the two.", "The transition across r²SCAN+rVV10's least direct gap, at Γ, is weak: its Kane energy 2|p|²/m is 0.01 eV, as a mean over polarisations. That is summed over the 2 transitions within about 0.03 eV of the lowest. The first transition at that point whose mean Kane energy is 1 eV or more lies 1.94 eV higher.", "Some polarisation reaches 1 per μm at 3.24 eV, but from 3.47 to 4.02 eV none does, and only at 4.90 eV do they all. The first polarisation lies nearly perpendicular to the ab plane and the last along a, 84° apart. In between, the strongest absorption falls back to 0.00 per μm, at 3.62 eV.", "Up to 10 eV, the mean ε₂, smoothed by 0.1 eV, has 5 peaks, of which the lowest in energy and the most prominent are 2.7 at 4.6 eV, 5.0 at 5.4 eV, 2.4 at 7.2 eV and 1.7 at 9.1 eV.", "Sunlight (AM1.5G) offers 2.6 mA/cm² above the band gap of 2.87 eV, of which a film 500 nm thick on a mirror, with no reflection at its front, absorbs 0.4 by direct transitions. With only the radiative loss of a perfect absorber with that gap, a film's efficiency would be 1.0%. With so indirect a gap a real film also absorbs with a phonon's help, as silicon does, and could be far more efficient.", "A weaker band lies below the main absorption, and the onset at 1 per μm may be either's.", "The remaining notes are on the crystal's structure and ground state.", "Its volume ends 7% smaller than in the measured structure from which it began. The calculation leaves out thermal and zero-point expansion."]}, "run_times": {"this_property": ["HSE06 single point with band energies (54 atoms, 28 k-points, bands at 7 k-points): 38 s on 32 vCPUs (AMD EPYC).", "r²SCAN+rVV10 single point with independent-particle optics (54 atoms, 48 k-points, 207 bands, k·p interpolation between the k-points): 50 s on 16 vCPUs (AMD EPYC).", "r²SCAN+rVV10 single point with independent-particle optics (54 atoms, 48 k-points, 1 k-point for the optics, 68 empty bands): 35 s on 16 vCPUs (AMD EPYC).", "Together these used 43 vCPU-minutes."]}}